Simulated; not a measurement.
{"series": "Responses to fields and strains: AlN with n Y on cation sites, in a cell of 48 formula units, with the dopants in quasi-random arrangement 3, stress-free", "what_changes": "the number n", "about": "These values are gathered from the members' own records, and the series may have further members that aren't given here. A pair of members is compared in the methods that have both. The methods disagree on it if two put it in opposite orders, each by more than any stated margin, and it's otherwise too close to tell if one is within that margin. Signs are counted likewise. A percentage is null where the mean size is within the margin. Agreement between methods doesn't show that they're right.", "quantities": [{"quantity": "the wurtzite phase's static permittivity along c", "methods_and_checks": ["DFT, for one domain at 0 K, from structures that the learned potential PET-MAD proposed. Each functional has its own relaxations. Against measurements, the static permittivity of stress-free cells in r²SCAN+rVV10 had errors of −35 to +15% (9 values) in AlN and its alloys."], "members": [{"member": "n = 0 (Al48N48)", "r²SCAN+rVV10": 9.15, "r²SCAN": 9.17, "PBEsol": 9.79, "LDA": 9.53, "HSE06": 9.15}, {"member": "n = 4 (Al44Y4N48)", "r²SCAN+rVV10": 10.14, "r²SCAN": 10.17, "PBEsol": 10.84, "LDA": 10.57, "HSE06": 10.12}, {"member": "n = 8 (Al40Y8N48)", "r²SCAN+rVV10": 11.08, "r²SCAN": 11.11, "PBEsol": 11.83, "LDA": 11.56, "HSE06": 11.04}, {"member": "n = 12 (Al36Y12N48)", "r²SCAN+rVV10": 12.12, "r²SCAN": 12.16, "PBEsol": 12.95, "LDA": 12.64, "HSE06": 12.06}], "agreement": {"margin": 0.05, "all methods": {"on_each_member's_sign": {"agree": 4, "disagree": 0}, "on_each_pair's_order": {"agree": 6, "disagree": 0}}, "r²SCAN against r²SCAN+rVV10": {"on_each_member's_sign": {"agree": 4, "disagree": 0}, "on_each_pair's_order": {"agree": 6, "disagree": 0}, "mean_difference": 0.03, "mean_absolute_difference_as_percent_of_the_mean_size": 0.3, "mean_absolute_difference_in_changes_between_members_as_percent_of_their_mean_size": 0.6}, "PBEsol against r²SCAN+rVV10": {"on_each_member's_sign": {"agree": 4, "disagree": 0}, "on_each_pair's_order": {"agree": 6, "disagree": 0}, "mean_difference": 0.73, "mean_absolute_difference_as_percent_of_the_mean_size": 6.9, "mean_absolute_difference_in_changes_between_members_as_percent_of_their_mean_size": 6.3}, "LDA against r²SCAN+rVV10": {"on_each_member's_sign": {"agree": 4, "disagree": 0}, "on_each_pair's_order": {"agree": 6, "disagree": 0}, "mean_difference": 0.453, "mean_absolute_difference_as_percent_of_the_mean_size": 4.3, "mean_absolute_difference_in_changes_between_members_as_percent_of_their_mean_size": 4.8}, "HSE06 against r²SCAN+rVV10": {"on_each_member's_sign": {"agree": 4, "disagree": 0}, "on_each_pair's_order": {"agree": 6, "disagree": 0}, "mean_difference": -0.03, "mean_absolute_difference_as_percent_of_the_mean_size": 0.3, "mean_absolute_difference_in_changes_between_members_as_percent_of_their_mean_size": 2.0}}}, {"quantity": "the wurtzite phase's e33, in C/m²", "methods_and_checks": ["DFT, for one domain at 0 K, from structures that the learned potential PET-MAD proposed. Each functional has its own relaxations. Against measurements, the constants e of stress-free cells in r²SCAN+rVV10 had errors of −13 to +24% (14 values) in AlN and its alloys."], "members": [{"member": "n = 0 (Al48N48)", "r²SCAN+rVV10": 1.51, "r²SCAN": 1.46, "PBEsol": 1.59, "LDA": 1.64, "HSE06": 1.53}, {"member": "n = 4 (Al44Y4N48)", "r²SCAN+rVV10": 1.68, "r²SCAN": 1.63, "PBEsol": 1.76, "LDA": 1.83, "HSE06": 1.71}, {"member": "n = 8 (Al40Y8N48)", "r²SCAN+rVV10": 1.83, "r²SCAN": 1.78, "PBEsol": 1.93, "LDA": 2.0, "HSE06": 1.86}, {"member": "n = 12 (Al36Y12N48)", "r²SCAN+rVV10": 1.91, "r²SCAN": 1.86, "PBEsol": 2.03, "LDA": 2.09, "HSE06": 1.94}], "agreement": {"margin": 0.015, "all methods": {"on_each_member's_sign": {"agree": 4, "disagree": 0}, "on_each_pair's_order": {"agree": 6, "disagree": 0}}, "r²SCAN against r²SCAN+rVV10": {"on_each_member's_sign": {"agree": 4, "disagree": 0}, "on_each_pair's_order": {"agree": 6, "disagree": 0}, "mean_difference": -0.05, "mean_absolute_difference_as_percent_of_the_mean_size": 2.9, "mean_absolute_difference_in_changes_between_members_as_percent_of_their_mean_size": 0.0}, "PBEsol against r²SCAN+rVV10": {"on_each_member's_sign": {"agree": 4, "disagree": 0}, "on_each_pair's_order": {"agree": 6, "disagree": 0}, "mean_difference": 0.095, "mean_absolute_difference_as_percent_of_the_mean_size": 5.5, "mean_absolute_difference_in_changes_between_members_as_percent_of_their_mean_size": 10.4}, "LDA against r²SCAN+rVV10": {"on_each_member's_sign": {"agree": 4, "disagree": 0}, "on_each_pair's_order": {"agree": 6, "disagree": 0}, "mean_difference": 0.157, "mean_absolute_difference_as_percent_of_the_mean_size": 9.1, "mean_absolute_difference_in_changes_between_members_as_percent_of_their_mean_size": 12.6}, "HSE06 against r²SCAN+rVV10": {"on_each_member's_sign": {"agree": 4, "disagree": 0}, "on_each_pair's_order": {"agree": 6, "disagree": 0}, "mean_difference": 0.0275, "mean_absolute_difference_as_percent_of_the_mean_size": 1.6, "mean_absolute_difference_in_changes_between_members_as_percent_of_their_mean_size": 2.2}}}, {"quantity": "the wurtzite phase's d33 with its plane clamped, in pm/V", "methods_and_checks": ["DFT, for one domain at 0 K, from structures that the learned potential PET-MAD proposed. Each functional has its own relaxations. Against measurements, the constants d of stress-free cells in r²SCAN+rVV10 had errors of −22 to +28% (9 values) in AlN and its alloys."], "members": [{"member": "n = 0 (Al48N48)", "r²SCAN+rVV10": 3.92, "r²SCAN": 3.81, "PBEsol": 4.48, "LDA": 4.43, "HSE06": 4.02}, {"member": "n = 4 (Al44Y4N48)", "r²SCAN+rVV10": 5.11, "r²SCAN": 4.96, "PBEsol": 5.84, "LDA": 5.8, "HSE06": 5.26}, {"member": "n = 8 (Al40Y8N48)", "r²SCAN+rVV10": 6.4, "r²SCAN": 6.23, "PBEsol": 7.36, "LDA": 7.29, "HSE06": 6.6}, {"member": "n = 12 (Al36Y12N48)", "r²SCAN+rVV10": 7.5, "r²SCAN": 7.32, "PBEsol": 8.71, "LDA": 8.55, "HSE06": 7.74}], "agreement": {"margin": 0.05, "all methods": {"on_each_member's_sign": {"agree": 4, "disagree": 0}, "on_each_pair's_order": {"agree": 6, "disagree": 0}}, "r²SCAN against r²SCAN+rVV10": {"on_each_member's_sign": {"agree": 4, "disagree": 0}, "on_each_pair's_order": {"agree": 6, "disagree": 0}, "mean_difference": -0.152, "mean_absolute_difference_as_percent_of_the_mean_size": 2.7, "mean_absolute_difference_in_changes_between_members_as_percent_of_their_mean_size": 1.9}, "PBEsol against r²SCAN+rVV10": {"on_each_member's_sign": {"agree": 4, "disagree": 0}, "on_each_pair's_order": {"agree": 6, "disagree": 0}, "mean_difference": 0.865, "mean_absolute_difference_as_percent_of_the_mean_size": 15.1, "mean_absolute_difference_in_changes_between_members_as_percent_of_their_mean_size": 18.1}, "LDA against r²SCAN+rVV10": {"on_each_member's_sign": {"agree": 4, "disagree": 0}, "on_each_pair's_order": {"agree": 6, "disagree": 0}, "mean_difference": 0.785, "mean_absolute_difference_as_percent_of_the_mean_size": 13.7, "mean_absolute_difference_in_changes_between_members_as_percent_of_their_mean_size": 15.1}, "HSE06 against r²SCAN+rVV10": {"on_each_member's_sign": {"agree": 4, "disagree": 0}, "on_each_pair's_order": {"agree": 6, "disagree": 0}, "mean_difference": 0.172, "mean_absolute_difference_as_percent_of_the_mean_size": 3.0, "mean_absolute_difference_in_changes_between_members_as_percent_of_their_mean_size": 3.9}}}, {"quantity": "the wurtzite phase's thickness coupling kt², in %", "methods_and_checks": ["DFT, for one domain at 0 K, from structures that the learned potential PET-MAD proposed. Each functional has its own relaxations. Against measurements, the coupling of stress-free cells in r²SCAN+rVV10 had errors of −4 to +94% (7 values) in AlN and its alloys."], "members": [{"member": "n = 0 (Al48N48)", "r²SCAN+rVV10": 6.8, "r²SCAN": 6.4, "PBEsol": 7.6, "LDA": 7.9, "HSE06": 7.1}, {"member": "n = 4 (Al44Y4N48)", "r²SCAN+rVV10": 8.7, "r²SCAN": 8.2, "PBEsol": 9.7, "LDA": 10.2, "HSE06": 9.1}, {"member": "n = 8 (Al40Y8N48)", "r²SCAN+rVV10": 10.7, "r²SCAN": 10.1, "PBEsol": 11.9, "LDA": 12.5, "HSE06": 11.2}, {"member": "n = 12 (Al36Y12N48)", "r²SCAN+rVV10": 11.8, "r²SCAN": 11.2, "PBEsol": 13.4, "LDA": 13.8, "HSE06": 12.3}], "agreement": {"margin": 0.15, "all methods": {"on_each_member's_sign": {"agree": 4, "disagree": 0}, "on_each_pair's_order": {"agree": 6, "disagree": 0}}, "r²SCAN against r²SCAN+rVV10": {"on_each_member's_sign": {"agree": 4, "disagree": 0}, "on_each_pair's_order": {"agree": 6, "disagree": 0}, "mean_difference": -0.525, "mean_absolute_difference_as_percent_of_the_mean_size": 5.5, "mean_absolute_difference_in_changes_between_members_as_percent_of_their_mean_size": 4.1}, "PBEsol against r²SCAN+rVV10": {"on_each_member's_sign": {"agree": 4, "disagree": 0}, "on_each_pair's_order": {"agree": 6, "disagree": 0}, "mean_difference": 1.15, "mean_absolute_difference_as_percent_of_the_mean_size": 12.1, "mean_absolute_difference_in_changes_between_members_as_percent_of_their_mean_size": 15.3}, "LDA against r²SCAN+rVV10": {"on_each_member's_sign": {"agree": 4, "disagree": 0}, "on_each_pair's_order": {"agree": 6, "disagree": 0}, "mean_difference": 1.6, "mean_absolute_difference_as_percent_of_the_mean_size": 16.8, "mean_absolute_difference_in_changes_between_members_as_percent_of_their_mean_size": 17.6}, "HSE06 against r²SCAN+rVV10": {"on_each_member's_sign": {"agree": 4, "disagree": 0}, "on_each_pair's_order": {"agree": 6, "disagree": 0}, "mean_difference": 0.425, "mean_absolute_difference_as_percent_of_the_mean_size": 4.5, "mean_absolute_difference_in_changes_between_members_as_percent_of_their_mean_size": 4.1}}}, {"quantity": "the wurtzite phase's C33, in GPa", "methods_and_checks": ["DFT, for one domain at 0 K, from structures that the learned potential PET-MAD proposed. Each functional has its own relaxations. Against measurements, the stiffness of stress-free cells in r²SCAN+rVV10 had errors of −16 to +14% (19 values) in AlN and its alloys."], "members": [{"member": "n = 0 (Al48N48)", "r²SCAN+rVV10": 384.0, "r²SCAN": 384.0, "PBEsol": 354.0, "LDA": 371.0, "HSE06": 381.0}, {"member": "n = 4 (Al44Y4N48)", "r²SCAN+rVV10": 328.0, "r²SCAN": 328.0, "PBEsol": 301.0, "LDA": 315.0, "HSE06": 324.0}, {"member": "n = 8 (Al40Y8N48)", "r²SCAN+rVV10": 286.0, "r²SCAN": 285.0, "PBEsol": 262.0, "LDA": 274.0, "HSE06": 282.0}, {"member": "n = 12 (Al36Y12N48)", "r²SCAN+rVV10": 255.0, "r²SCAN": 254.0, "PBEsol": 233.0, "LDA": 245.0, "HSE06": 251.0}], "agreement": {"margin": 1.5, "all methods": {"on_each_member's_sign": {"agree": 4, "disagree": 0}, "on_each_pair's_order": {"agree": 6, "disagree": 0}}, "r²SCAN against r²SCAN+rVV10": {"on_each_member's_sign": {"agree": 4, "disagree": 0}, "on_each_pair's_order": {"agree": 6, "disagree": 0}, "mean_difference": -0.5, "mean_absolute_difference_as_percent_of_the_mean_size": 0.2, "mean_absolute_difference_in_changes_between_members_as_percent_of_their_mean_size": 0.9}, "PBEsol against r²SCAN+rVV10": {"on_each_member's_sign": {"agree": 4, "disagree": 0}, "on_each_pair's_order": {"agree": 6, "disagree": 0}, "mean_difference": -25.8, "mean_absolute_difference_as_percent_of_the_mean_size": 8.2, "mean_absolute_difference_in_changes_between_members_as_percent_of_their_mean_size": 6.3}, "LDA against r²SCAN+rVV10": {"on_each_member's_sign": {"agree": 4, "disagree": 0}, "on_each_pair's_order": {"agree": 6, "disagree": 0}, "mean_difference": -12.0, "mean_absolute_difference_as_percent_of_the_mean_size": 3.8, "mean_absolute_difference_in_changes_between_members_as_percent_of_their_mean_size": 2.3}, "HSE06 against r²SCAN+rVV10": {"on_each_member's_sign": {"agree": 4, "disagree": 0}, "on_each_pair's_order": {"agree": 6, "disagree": 0}, "mean_difference": -3.75, "mean_absolute_difference_as_percent_of_the_mean_size": 1.2, "mean_absolute_difference_in_changes_between_members_as_percent_of_their_mean_size": 0.7}}}]}